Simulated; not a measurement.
{"formula": "Mg4IrAg", "space_group": "C2/m", "property": "orbital make-up of the electronic states", "method": {"name": "r²SCAN, with Löwdin's projections of the states", "program": "our DFT code", "known_error": "In our tests on 61 crystals, our DFT code and VASP agreed within 0.05 eV on a centre and 1 point on a share nine times in ten, but another choice of orbitals often changes a share by 10 to 60% of itself, and typically moves a centre by 0.1 eV, or by 0.3 for an early metal's d and 0.7 for a metal's p."}, "notes": ["Our DFT code projects the states on free atoms' orbitals, made orthogonal by Löwdin's method, and our own script averages over energy, so counts and shares are approximate.", "A shell's centre is the mean energy of the middle 80% of its filled states, over all its element's atoms, and its marks are the means around their 10% and 90% points. Its count includes its share of the bonds, so a formally empty shell has one too.", "Energies are from the Fermi level, and states are counted down to −12 eV. A shell may have gaps between its marks, so its centre is a mean and needn't be a level. Weight in a distant band can pull a mark far out, and the centre too.", "Densities of states are of both spins, and are converged to about 5%, except beside narrow peaks and in dips. Those at the Fermi level are averaged over about 0.1 eV, so beside a steep edge they take in its tail.", "These states are calculated without spin–orbit coupling, which would split Ir 5d."], "caution": "Some of these results are doubtful; see the notes after them.", "values": {"filled_shells": {"Ir 5d": {"electrons_per_atom": 8.7, "centre_eV": -2.32, "lower_mark_eV": -3.7, "upper_mark_eV": -1.1}, "Ag 4d": {"electrons_per_atom": 9.9, "centre_eV": -5.4, "lower_mark_eV": -5.9, "upper_mark_eV": -4.6}}, "states_at_the_fermi_level_per_eV_per_atom": 0.29, "mean_states_per_eV_per_atom_in_ranges_from_the_fermi_level": {"−1.5 to 0 eV": 0.46, "−0.3 to 0 eV": 0.32, "0 to 0.3 eV": 0.27, "0 to 1.5 eV": 0.28}, "shares_at_the_fermi_level_percent": {"Ir 5d": 18, "Ag 4d": 2, "the rest": 80}, "states_at_the_fermi_level_per_eV_per_atom_of_its_element": {"Ir 5d": 0.31, "Ag 4d": 0.027}}, "structure": {"cell": {"a": 10.549, "b": 3.195, "c": 6.767, "beta": 108.84}, "sites": [["Mg", "4i", 0.3493, 0, 0.6927], ["Mg", "4i", 0.3537, 0, 0.1594], ["Ir", "2a", 0, 0, 0], ["Ag", "2c", 0, 0, 0.5]], "relaxed_in": "r²SCAN", "starting_structure": "a calculated one from the Alexandria database"}, "ground_state": {"method": "r²SCAN", "program": "our DFT code", "energy_above_hull_meV_per_atom": 52, "magnetic_order": "none"}, "notes_on_the_results": {"notes": ["Within 1.5 eV of the Fermi level the density of states, per eV and atom and averaged over about 0.1 eV, is highest (0.78) at −1.35 eV. Within 1.5 eV of the Fermi level it is lowest (0.25) at +0.30 eV.", "The rest of the states lies in shells that aren't named, such as most elements' outer s, or in no orbital, as between the atoms. At the Fermi level it is so large that the named shells are a poor description. Most metals' empty p shells aren't projected on, so their neighbours' counts and shares take in part of that weight."]}, "run_times": {"this_property": ["Our DFT code, r²SCAN single point with density of states (6 atoms, 864 k-points, 4,840-point k-mesh for the density of states): 28 s on 16 vCPUs (AMD EPYC)."]}}